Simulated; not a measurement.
{"formula": "Ti", "space_group": "R-3m", "property": "optical response and colour of a metal", "method": {"name": "r²SCAN", "program": "dft", "known_error": "In our tests on 21 metals, its reflectance near 633 nm missed the measured one by 4 percentage points in the median, but by 19 to 28 in copper, TiN and AuAl₂, and in an earlier test by 38 in VN."}, "notes": ["The spectrum is that of independent particles, without local fields or spin–orbit coupling. The free electrons' damping isn't calculated, but taken as 0.1 eV. The transitions between bands are smeared by 0.1 eV, and their lifetimes, which would smooth peaks and dips, are left out.", "A reflectance is a flat surface's at normal incidence, and the colour is that of its mirror reflection in daylight. They and ε are means over polarisations. The film is free-standing and has that mean ε, and the sunlight is AM1.5G. The sphere is far smaller than the wavelength, and a value for a range is a mean over photon energy. The dip is the lowest clear local minimum from 390 to 750 nm, and its place is only rough.", "The lowest plasmon is taken as the first energy at which ε₁ rises through zero with an ε₂ under 2, or under 5 if that zero is sharp. The strongest peak of energy loss can lie far higher."], "caution": "The crystal's structure or ground state is in some doubt; see the notes after the results.", "values": {"unscreened_plasma_energy_of_free_electrons_eV": 3.99, "least_unscreened_plasma_energy_over_polarisations_eV": 3.65, "polarisation_of_plasmon_and_onset": "across c", "lowest_plasmon_eV": 6.52, "interband_onset_eV": null, "reflectance_percent": {"450 nm": 53, "550 nm": 56, "633 nm": 60, "650 nm": 60}, "permittivity_at_633_nm": {"ε1": -3.0, "ε2": 25}, "dip_in_reflectance": {"wavelength_nm": 410, "reflectance_percent": 51}, "interband_ε2": {"0.5 eV": 49, "0.75 eV": 47, "1 eV": 45, "1.25 eV": 33, "1.5 eV": 28, "2 eV": 24, "3 eV": 16, "5 eV": 5.1}, "plasmonic_quality_−ε1/ε2_at_633_nm": 0.12, "colour_CIELAB": {"L*": 80, "a*": 1, "b*": 3, "C*": 3}, "sunlight_absorbed_by_an_opaque_piece_percent": 40, "daylight_through_a_10_nm_film_percent": 20, "width_of_hyperbolic_range_eV": 0.0, "absorption_of_a_small_sphere_in_water_um2_per_um3": {"400 to 700 nm": 13, "700 to 1350 nm": 4.2}, "mean_interband_ε2_from_800_to_2500_nm": 41}, "measured": ["Measured on Ti (P63/mmc): plasma energy 2.52 eV (Drude fit by eye to infrared optical constants)."], "structure": {"cell": {"a": 2.927, "c": 21.057}, "sites": [["Ti", "3a", 0, 0, 0], ["Ti", "6c", 0, 0, 0.2229]], "relaxed_in": "r²SCAN", "starting_structure": "a calculated one from the Open Quantum Materials Database"}, "ground_state": {"method": "r²SCAN", "program": "dft", "energy_above_hull_meV_per_atom": 49, "magnetic_order": "none"}, "notes_on_the_results": {"notes": ["The free electrons' plasma energy is 3.99 eV (4.2 across c and 3.7 along c). The plasmon is given for light polarised across c, where the crystal conducts best. That polarisation's ε₁ first rises through zero at 0.81 eV, but with an ε₂ of 35 that is too damped to count as a plasmon. The lowest zero that is sharp, or has little loss, is the plasmon at 6.52 eV. By axis, the lowest plasmons are: 6.52 eV (a zero at 0.81 eV is too damped) across c and 6.53 eV (a zero at 0.46 eV is too damped) along c.", "Up to 8 eV, the mean ε₂ of the transitions between bands has a local peak of 6.9 at 7.0 eV. For light polarised across c, the ε₂ of the transitions between bands is already over 1 at 0.3 eV, the lowest energy that is looked at, so no onset is given. A clear window, in which it stays under 1 just above the plasmon, is looked for only where the plasmon lies under 5 eV.", "The absorption of a small sphere of it in water has no strong, clear peak between 0.5 and 5 eV, but rises to 65 μm² per μm³ by 5 eV. The sphere's plasmon needs ε₁ near −3.5 and a small ε₂.", "From 0.89 eV to 1.88 eV, ε₁ is negative for one polarisation and positive for another, and that is the widest of several such stretches. But to count as hyperbolic it has to be larger in size than ε₂ in both, and no such range is 0.05 eV wide. Within that stretch it comes nearest at 1.24 eV, where ε is 9.5 + 32i across c and −25 + 40i along c.", "The remaining notes are on the crystal's structure and ground state.", "The crystal lies 49 meV per atom above another structure of this formula, one from the Materials Project in space group P6/mmm."]}, "run_times": {"this_property": ["r²SCAN single point with independent-particle optics (3 atoms, 1,250 k-points, 625-point k-mesh for the optics, 52 bands, k·p interpolation between the k-points): 17 s on 4 vCPUs (AMD EPYC)."]}}